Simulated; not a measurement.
{"formula": "BaCaCuS3", "space_group": "C2/m", "property": "relaxed structure and formation energy", "method": {"name": "r²SCAN", "program": "dft", "known_error": "On compounds other than oxides and halides in our tests, it missed measured formation enthalpies by 0.06 eV per atom and volumes by 1.6% on average. Its competing phases and elements may have used one too. Put on one zero, their energies agreed within 0.13 meV per atom in nine of ten, but about one magnetic run in fifty ended in another state."}, "notes": ["A learned potential took the relaxation's first steps, and DFT finished it. No distortion of lower symmetry was looked for, except any that an order of spins or orbitals brings, so the crystal may be unstable against one.", "The hull is built from a list of measured and predicted phases of these elements, in the same method. Most of those were relaxed by a learned potential and then loosely by DFT, which in a few left the potential's cell as it was.", "In our tests the cohesive energies of 22 transition metals missed by 0.4 eV per atom on average, and a compound carries its elements' errors in proportion.", "The states at the Fermi level are averaged over about 0.1 eV.", "A label such as Ca1 counts that element's sites, in the structure's order.", "The formation energy is relative to bcc Ba, fcc Ca, fcc Cu and orthorhombic S₈.", "Our list of phases has no other structure of this formula, so none was compared.", "r²SCAN can give a metal moments that are too large, or that the real one lacks, and can choose the wrong order."], "caution": "Some of these results are doubtful; see the notes after them.", "structure": {"cell": {"a": 13.569, "b": 4.082, "c": 10.459, "beta": 91.67}, "sites": [["Ba", "4i", 0.254, 0, 0.2638], ["Ca", "2a", 0, 0, 0], ["Ca", "2c", 0, 0, 0.5], ["Cu", "4i", 0.4732, 0, 0.7435], ["S", "4i", 0.0656, 0, 0.7526], ["S", "4i", 0.3677, 0, 0.5686], ["S", "4i", 0.3691, 0, 0.9108]], "relaxed_in": "r²SCAN", "before_relaxation": {"source": "a calculated one from the Alexandria database", "space_group": "Cmcm", "cell": {"a": 4.076, "b": 13.378, "c": 10.623}, "sites": [["Ba", "4c", 0, 0.2549, 0.25], ["Ca", "4a", 0, 0, 0], ["Cu", "4c", 0, 0.5325, 0.25], ["S", "4c", 0, 0.9425, 0.25], ["S", "8f", 0, 0.3641, 0.5739]]}}, "values": {"formation_energy_eV_per_atom": -1.656, "energy_above_hull_meV_per_atom": 73, "cohesive_energy_eV_per_atom": 4.47, "band_gap_eV": 0.0, "states_at_fermi_level_per_eV_per_atom": 0.49, "unenhanced_sommerfeld_coefficient_mJ_per_K2_per_mol_of_atoms": 1.15, "density_g_per_cm3": 3.87, "volume_Å3_per_atom": 24.12, "magnetic_order": "antiferromagnetic", "kind_of_order_is_decided_in_this_method": false, "net_moment_μB_per_formula_unit": 0.0, "dimensions_of_bonding": 3, "is_polar": false, "nearest_neighbours_Å": {"Cu–S": 2.28, "Ca–S": 2.76, "Ba–S": 3.18}, "neighbours": {"Ba": "8 S (7 at 3.18 to 3.50 and 1 at 4.05 Å) and 3 Cu at 3.70 Å [1 more S at 4.33 Å]", "Ca1 and Ca2": "6 S at 2.76 to 2.84 Å [CaS₆ octahedron, angles 85 to 95°]", "Cu": "4 S (1 at 2.28, 1 at 2.29 and 2 at 2.40 Å) [CuS₄ tetrahedron, angles 103 to 117°]", "S1": "2 Cu at 2.40 Å (117° apart), 2 Ca at 2.76 Å and 2 Ba at 3.20 Å", "S2": "1 Cu at 2.29 Å, 2 Ca at 2.82 Å and 3 Ba (2 at 3.18 and 1 at 3.50 Å)", "S3": "1 Cu at 2.28 Å, 2 Ca at 2.84 Å and 3 Ba (2 at 3.18 and 1 at 4.05 Å)"}, "shortest_distances_of_other_pairs_Å": {"Ca–Cu": 3.29}, "lowest_mixture_of_other_formulas": [{"formula": "BaCuS2", "space_group": "P4/nmm", "share_of_atoms": 0.667, "formation_energy_eV_per_atom": -1.364, "structure_is_from": "the Materials Project"}, {"formula": "CaS", "space_group": "Fm-3m", "share_of_atoms": 0.333, "formation_energy_eV_per_atom": -2.461, "structure_is_from": "the Materials Project"}], "energy_above_that_mixture_meV_per_atom": 73}, "notes_on_the_results": {"notes": ["The crystal's relaxation began in space group Cmcm with 12 atoms in the primitive cell, and didn't keep that symmetry.", "Through its 8 S, Ba shares faces with 2 Ba, edges with 4 Ba, 6 Ca and 3 Cu, and corners with 4 Ca and 4 Cu. Through its 6 S, each Ca shares edges with 6 Ba, 2 Ca and 4 Cu, and corners with 4 Ba and 2 Ca (Ca–S–Ca 142°). Through its 4 S, Cu shares edges with 3 Ba and 4 Ca, and corners with 4 Ba and 2 Cu (Cu–S–Cu 117°).", "The magnetic order is undecided, since the lowest states are too close to rank with confidence."]}, "run_times": {"relaxation_and_ground_state": ["The learned potential PET-MAD, first guess at the structure, which DFT may not use (12 atoms): 12 s on 4 vCPUs (AMD EPYC).", "r²SCAN single point, 4 runs (12 atoms): from 16 s (108 k-points, light settings) to 46 s (108 k-points, spin-polarised, light settings) on 4 vCPUs, summing to 1.7 min.", "r²SCAN single point, 16 runs (spin-polarised): from 9 s (12 atoms, 144 k-points, light settings) to 44 s (48 atoms, 48 k-points, light settings) on 16 vCPUs (AMD EPYC), summing to 5.4 min.", "r²SCAN relaxation, 2 runs (spin-polarised): 35 s (12 atoms, 144 k-points, 7 steps) and 75 s (24 atoms, 96 k-points, 8 steps) on 16 vCPUs (AMD EPYC).", "r²SCAN single point with band energies (24 atoms, 160 k-points, bands at 114 k-points, spin-polarised): 1.9 min on 16 vCPUs (AMD EPYC).", "Together these used 2.6 vCPU-hours."]}}